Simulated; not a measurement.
{"formula": "NbCo4Au", "space_group": "F-43m", "property": "magnetocrystalline anisotropy and orbital moments", "method": {"name": "r²SCAN with spin–orbit coupling, by second variation with a local stand-in for r²SCAN's exchange–correlation kernel in the spins' response", "program": "dft", "known_error": "We haven't tested its orbital moments against measurements."}, "notes": ["Orbital moments are means over a site's atoms, within atomic spheres, in second variation, and positive where parallel to the atom's spin.", "The finest k-mesh has 512 points, with 55 empty bands and a smearing of 0.1 eV.", "The remaining notes are on the crystal's structure and ground state.", "r²SCAN puts the magnetic metals Cr, Fe and Co too low in energy beside many of their compounds, so one that has been made can seem unstable, most of all where that element is among its competing phases.", "r²SCAN can give a metal moments that are too large, or that the real one lacks, and can choose the wrong order."], "structure": {"cell": {"a": 6.759}, "sites": [["Nb", "4a", 0, 0, 0], ["Co", "16e", 0.6257, 0.6257, 0.6257], ["Au", "4c", 0.25, 0.25, 0.25]], "relaxed_in": "r²SCAN", "starting_structure": "a calculated one from the Alexandria database"}, "values": {"anisotropy_constant_MJ_per_m3": null, "spin_magnetisation_T": 0.9, "orbital_moments_μB": {"spins along a": {"Nb": -0.014, "Co": 0.073, "Au": 0.006}}}, "ground_state": {"method": "r²SCAN", "program": "dft", "energy_above_hull_meV_per_atom": 22, "magnetic_order": "ferrimagnetic"}, "notes_on_the_results": {"notes": ["Spin–orbit coupling is added to the collinear state by second variation. In r²SCAN the spin moments within atomic spheres are Nb −0.63, Co 1.81, Au −0.04 μB.", "The crystal and its order are cubic, so to second order in the coupling no direction is favoured. The fourth-order constant that is left isn't calculated. In a metal it is usually some hundredths of a MJ/m³, but can be much more where an atom has a large orbital moment."]}, "run_times": {"this_property": ["r²SCAN single point with force-theorem magnetic anisotropy (6 atoms, 8×8×8 k-mesh, spin-polarised): 28 s on 4 vCPUs (AMD EPYC)."]}}